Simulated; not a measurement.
{"formula": "CsLiTlCl3", "space_group": "P2_1/m", "property": "orbital make-up of the electronic states", "method": {"name": "r²SCAN+rVV10, with Löwdin's projections of the states", "program": "our DFT code", "known_error": "In our tests on 61 crystals, our DFT code and VASP agreed within 0.05 eV on a centre and 1 point on a share nine times in ten, but another choice of orbitals often changes a share by 10 to 60% of itself, and typically moves a centre by 0.1 eV, or by 0.3 for an early metal's d and 0.7 for a metal's p."}, "notes": ["Our DFT code projects the states on free atoms' orbitals, made orthogonal by Löwdin's method, and our own script averages over energy, so counts and shares are approximate.", "A shell's centre is the mean energy of the middle 80% of its filled states, over all its element's atoms, and its marks are the means around their 10% and 90% points. Its count includes its share of the bonds, so a formally empty shell has one too.", "Energies are from the valence-band top, and states are counted down to −17 eV. A shell may have gaps between its marks, so its centre is a mean and needn't be a level. Weight in a distant band can pull a mark far out, and the centre too.", "The shares of the highest filled and the lowest empty state are means over any states that are degenerate with them. Those within 0.3 eV can differ, since a flatter band nearby can outweigh that state.", "The rest of the states lies in shells that aren't named, such as most elements' outer s, or in no orbital, as between the atoms. Most metals' empty p shells aren't projected on, so their neighbours' counts and shares take in part of that weight.", "The empty d shell of Cs isn't projected on, so the other atoms' shares take in part of that weight.", "These states are calculated without spin–orbit coupling, which would split Cs 5p and Tl 6p.", "The remaining notes are on the crystal's structure and ground state.", "Without spin–orbit coupling, the gap in r²SCAN+rVV10 of a halide of Tl or Pb is typically about 10% too narrow.", "With spin–orbit coupling a gap in r²SCAN+rVV10 is usually too narrow, so it needn't be nearer the real one than the gap without."], "values": {"filled_shells": {"Cs 5p": {"electrons_per_atom": 6.0, "centre_eV": -6.84, "lower_mark_eV": -7.1, "upper_mark_eV": -6.5}, "Tl 6s": {"electrons_per_atom": 1.9, "centre_eV": -2.91, "lower_mark_eV": -4.2, "upper_mark_eV": -0.1}, "Tl 6p": {"electrons_per_atom": 0.8, "centre_eV": null, "lower_mark_eV": null, "upper_mark_eV": -1.0}, "Cl 3p": {"electrons_per_atom": 5.7, "centre_eV": -1.74, "lower_mark_eV": -3.0, "upper_mark_eV": -0.8}}, "shares_within_0.3_eV_of_the_valence_band_top_percent": {"Cl 3p": 64, "Tl 6s": 31, "Tl 6p": 3, "the rest": 2}, "shares_within_0.3_eV_of_the_conduction_band_bottom_percent": {"Tl 6p": 74, "Cl 3p": 6, "Tl 6s": 1, "the rest": 20}, "shares_of_the_highest_filled_state_percent": {"Cl 3p": 66, "Tl 6s": 29, "Tl 6p": 3, "the rest": 2}, "shares_of_the_lowest_empty_state_percent": {"Tl 6p": 70, "Cl 3p": 4, "Tl 6s": 1, "the rest": 26}}, "structure": {"cell": {"a": 9.599, "b": 4.249, "c": 10.018, "beta": 98.19}, "sites": [["Cs", "2e", 0.1976, 0.25, 0.1578], ["Li", "2e", 0.596, 0.25, 0.0898], ["Tl", "2e", 0.178, 0.25, 0.6326], ["Cl", "2e", 0.5035, 0.25, 0.8548], ["Cl", "2e", 0.8377, 0.25, 0.1219], ["Cl", "2e", 0.868, 0.25, 0.5963]], "relaxed_in": "r²SCAN+rVV10", "starting_structure": "a calculated one from the Alexandria database"}, "ground_state": {"method": "r²SCAN+rVV10", "program": "our DFT code", "energy_above_hull_meV_per_atom": 53, "magnetic_order": "none"}, "notes_on_the_results": {"notes": ["Part of Tl 6p lies far down, among the s bands, which pull its lower mark down to −13.8 eV, and can pull its centre too, which comes out at −3.91 eV, so neither is given as a value.", "The highest energy at which Cs 5p holds most of the states is −6.51 eV, and the next band begins 2.20 eV above that."]}, "run_times": {"this_property": ["Our DFT code, r²SCAN+rVV10 single point with density of states (12 atoms, 54 k-points, 468-point k-mesh for the density of states): 33 s on 16 vCPUs (Intel Xeon)."]}}